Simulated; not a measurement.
{"material": "amorphous SiO₂/largely crystalline HfO₂ with an oxide layer of 75% Ra and 25% Dy", "family": "dipole layers between amorphous silica and largely crystalline hafnia", "design": {"dopant": "Ra", "codopant": "Dy", "share": 25}, "added_cations_1e14_per_cm2": {"Dy": 1.81, "Ra": 5.44}, "method": "Learned potentials made this structure. NEP89 quenched the two films, and PET-MAD relaxed them, and then, with every mass set to 25 u, melted the middle of the stack at 5000 K, held it at 3200 K for 4.5 ps, cooled it to 1400 K in 9 ps and then to 100 K, and relaxed it. r²SCAN in our DFT code at 500 eV (PAW, Γ point, dipole correction) then relaxed it for up to 12 steps, towards 0.12 eV/Å. Atoms tagged 0 stayed where the potentials put them, and those tagged 2 moved as one body. The undoped stacks' and crystalline oxides' values were calculated beforehand in our DFT code, with the same PAW files. A threshold shift is the vacuum step of a blank, which is the same stack with a layer of HfO₂, less this stack's. The learned potential is poor for open 4f shells, so it melted Y in place of Dy, and only the DFT relaxation tells the two apart. There Dy is trivalent, with its 4f electrons held in the core, so their levels are left out of the gap.", "check_against_measurements": "This method missed its check: for six elements, differences between mean shifts were 0.32 V off, where 0.25 was allowed and predicting no change gives 0.44. That supports a large change's direction, and not its size. The other quantities are unchecked. Measured with Dy alone, in other stacks: about −0.25 V from a 1 nm cap, of which an unknown share reached the interface (Van Elshocht et al., Journal of Vacuum Science and Technology B 27, 209, 2009). No measured shift was compared for Ra.", "limits": "There is no silicon channel, gate metal or fixed charge, and the layer was put at the interface by hand. The potentials have no explicit long-range electrostatics. PET-MAD's energies favour large dipoles more than r²SCAN's do, so it probably exaggerates differences between layers. The slab's free faces can set its gap. The melt's height is fixed by an assumed volume for each oxide, which the added thickness mostly repeats.", "note": "This is one small glass. Its step scatters from glass to glass by 0.6 to 1.2 V, depending on the layer, so only the mean of many is a prediction. A state's shares are as our DFT code divides it among the atoms, and another division would give other shares.", "caution": "Some of these results are doubtful; see the notes after them.", "zero_of_the_shifts": "The blank only adds HfO₂ to HfO₂, which should shift nothing, yet its vacuum step lies 0.26 ± 0.05 V from that of the stack with no layer, for an unknown cause. So the zero of these shifts is unsure by about that much, and those from the blank were mostly more negative than the measured ones.", "threshold_shift_of_all_cells_V": {"mean": -1.025, "standard_error": 0.08, "cells": 124, "mean_from_the_stack_with_no_layer": -0.768}, "r2SCAN": {"vacuum_step_hafnia_less_silica_eV": -0.247, "slab_gap_eV": 3.128, "highest_filled_state_shares": {"O": 0.92, "Si": 0.0, "Hf": 0.04, "Dy": 0.0, "Ra": 0.03}, "lowest_empty_state_shares": {"O": 0.39, "Si": 0.02, "Hf": 0.03, "Dy": 0.34, "Ra": 0.22}, "threshold_shift_V": -1.338, "largest_force_left_eV_per_angstrom": 0.106, "dopants": {"Dy": {"effective_coordination_number": 4.88, "oxygen_bond_angstrom": 2.197, "share_of_its_oxygens_on_Si": 0.2, "share_of_its_oxygens_on_Hf": 0.8}, "Ra": {"effective_coordination_number": 5.33, "oxygen_bond_angstrom": 2.736, "share_of_its_oxygens_on_Si": 0.28, "share_of_its_oxygens_on_Hf": 0.72}}, "Si_O_Si_bridges": 44, "oxygens_on_one_Si": 7, "O_O_bonds": 0}, "structure_from_the_learned_potentials": {"cell_angstrom": [10.5, 10.5, 30.0], "elements": "O O Si O O O O Si O O O Si O O O Si O Si Si O O O O O O O Si O Si Si O O O Si O O Si O Si O Si O O O O Si O O Si O Si O O O O Si O O Si O O Si Si O O Si Si O Si Si O O O Hf O Hf O Hf Hf Hf Hf Hf O O O O O Hf O O O O O O O Hf O Hf O Hf O Hf O O Hf O Hf O Hf O O O Hf O O O O Hf O O O O O Hf O Hf Hf O O O Hf O Hf O O O O Hf O Hf O O O O Dy O Ra Ra O Dy O Ra O Ra O O Ra O O O Ra", "tags": "01110110011110011111010011011001010100000110011000001100011110110000110111122212122222121112121122212221112212111122212212121121121111112222212111111111111111111", "positions_angstrom": [[8.967, 6.445, 8.32], [1.962, 9.332, 12.369], [2.615, 5.184, 11.829], [4.824, 7.044, 9.685], [9.405, 0.626, 8.206], [9.646, 8.702, 12.569], [9.233, 5.024, 10.46], [9.169, 3.607, 6.452], [5.308, 5.463, 5.493], [4.914, 2.722, 10.769], [8.577, 10.259, 10.643], [8.432, 8.904, 11.617], [4.617, 8.346, 11.907], [7.286, 8.563, 8.084], [1.901, 3.538, 7.733], [1.952, 10.173, 11.051], [0.054, 7.37, 17.461], [2.084, 4.414, 9.12], [9.731, 10.223, 9.504], [2.979, 9.222, 9.925], [4.008, 9.13, 7.573], [3.712, 4.653, 9.208], [6.119, 5.39, 7.925], [0.86, 5.498, 8.994], [5.33, 0.31, 11.721], [8.274, 1.59, 14.098], [3.455, 10.267, 8.569], [8.954, 6.558, 15.134], [4.481, 1.209, 10.693], [6.698, 5.622, 6.374], [3.082, 10.198, 5.411], [0.662, 0.088, 10.21], [2.336, 0.606, 7.745], [5.59, 9.462, 12.6], [7.866, 4.524, 6.026], [6.027, 3.093, 13.1], [9.377, 0.523, 6.58], [7.292, 7.122, 6.018], [1.704, 3.716, 6.131], [3.676, 7.601, 5.278], [1.979, 0.696, 6.15], [2.897, 1.011, 11.102], [7.13, 9.099, 12.592], [3.804, 6.419, 7.457], [4.608, 0.813, 9.091], [5.409, 3.852, 11.792], [8.059, 5.916, 12.751], [8.884, 2.026, 6.127], [8.414, 7.812, 8.995], [9.402, 3.874, 8.037], [4.685, 5.792, 8.648], [0.396, 0.261, 6.002], [1.942, 4.081, 10.751], [2.662, 6.69, 11.109], [2.661, 4.949, 5.568], [9.754, 5.168, 8.942], [0.123, 4.007, 5.769], [1.818, 5.206, 13.19], [7.607, 2.88, 13.513], [4.17, 4.798, 12.172], [7.963, 7.715, 10.541], [7.172, 8.71, 6.45], [7.773, 5.761, 14.368], [7.94, 4.11, 14.568], [8.358, 9.813, 6.081], [4.127, 9.036, 5.956], [3.829, 6.07, 5.875], [2.122, 2.226, 5.574], [3.787, 7.75, 10.683], [8.069, 4.847, 11.539], [5.762, 9.239, 5.784], [9.802, 8.699, 8.971], [7.0, 7.83, 17.286], [9.051, 5.44, 20.573], [0.054, 2.099, 17.68], [3.811, 9.488, 23.188], [0.31, 5.606, 24.668], [2.058, 1.651, 24.291], [5.907, 6.042, 16.86], [7.307, 4.244, 23.198], [5.817, 5.927, 20.631], [2.06, 6.903, 24.296], [9.05, 5.654, 22.716], [7.312, 8.051, 24.722], [9.047, 0.403, 22.704], [0.309, 8.049, 24.718], [2.469, 2.179, 19.642], [0.309, 4.24, 23.193], [8.035, 1.645, 19.606], [6.298, 6.222, 14.847], [9.586, 4.607, 18.822], [5.562, 8.373, 22.907], [5.357, 7.737, 20.009], [2.058, 5.653, 22.712], [0.35, 9.587, 21.03], [7.116, 8.61, 19.204], [7.307, 2.798, 24.72], [7.309, 9.489, 23.188], [9.056, 3.127, 22.904], [9.058, 0.32, 20.543], [9.058, 8.373, 22.904], [0.308, 9.488, 23.189], [7.304, 0.356, 24.662], [5.638, 5.158, 18.819], [5.609, 9.292, 16.358], [1.756, 9.904, 18.82], [9.055, 1.653, 24.29], [5.557, 3.127, 22.906], [0.496, 3.063, 19.272], [5.56, 5.655, 22.714], [1.927, 4.601, 18.872], [3.589, 9.858, 16.297], [0.411, 8.369, 19.184], [3.878, 4.878, 20.792], [3.811, 0.354, 24.661], [2.061, 3.124, 22.901], [0.309, 2.797, 24.713], [9.556, 5.673, 16.956], [5.556, 0.404, 22.702], [3.81, 8.048, 24.718], [0.051, 6.849, 20.487], [2.059, 8.374, 22.904], [7.709, 6.819, 20.029], [5.561, 6.902, 24.3], [7.345, 9.708, 21.001], [3.954, 4.096, 18.591], [5.557, 1.649, 24.291], [7.282, 4.475, 21.1], [0.142, 1.636, 20.652], [0.301, 0.356, 24.661], [1.887, 5.745, 20.56], [4.497, 7.539, 17.012], [1.919, 0.48, 20.594], [7.132, 10.395, 16.023], [7.65, 5.05, 17.018], [0.356, 4.377, 21.089], [7.306, 5.607, 24.678], [9.058, 6.904, 24.3], [3.806, 2.796, 24.72], [3.809, 4.24, 23.195], [2.056, 0.401, 22.708], [9.082, 9.379, 18.997], [3.809, 5.606, 24.67], [3.642, 9.946, 20.904], [2.921, 10.012, 14.197], [1.83, 1.193, 14.468], [2.503, 1.588, 16.911], [2.351, 6.298, 15.604], [5.672, 9.881, 18.367], [3.764, 8.785, 18.887], [4.796, 2.466, 18.105], [5.608, 1.511, 20.378], [6.536, 4.724, 10.998], [7.784, 2.263, 17.066], [8.427, 3.367, 12.158], [0.378, 4.632, 16.019], [0.335, 3.122, 13.715], [4.132, 4.831, 16.741], [2.29, 7.308, 19.428], [5.092, 9.583, 14.123], [9.211, 9.356, 15.008]]}, "structure_after_r2SCAN": {"cell_angstrom": [10.5, 10.5, 30.0], "elements": "O O Si O O O O Si O O O Si O O O Si O Si Si O O O O O O O Si O Si Si O O O Si O O Si O Si O Si O O O O Si O O Si O Si O O O O Si O O Si O O Si Si O O Si Si O Si Si O O O Hf O Hf O Hf Hf Hf Hf Hf O O O O O Hf O O O O O O O Hf O Hf O Hf O Hf O O Hf O Hf O Hf O O O Hf O O O O Hf O O O O O Hf O Hf Hf O O O Hf O Hf O O O O Hf O Hf O O O O Dy O Ra Ra O Dy O Ra O Ra O O Ra O O O Ra", "tags": "01110110011110011111010011011001010100000110011000001100011110110000110111122212122222121112121122212221112212111122212212121121121111112222212111111111111111111", "positions_angstrom": [[8.967, 6.445, 8.32], [1.948, 9.326, 12.319], [2.569, 5.215, 11.839], [4.817, 7.048, 9.671], [9.405, 0.626, 8.206], [9.618, 8.728, 12.573], [9.182, 5.052, 10.45], [9.169, 3.607, 6.452], [5.308, 5.463, 5.493], [4.859, 2.749, 10.738], [8.55, 10.257, 10.631], [8.394, 8.915, 11.635], [4.612, 8.36, 11.869], [7.286, 8.563, 8.084], [1.901, 3.538, 7.733], [1.933, 10.178, 11.023], [-0.222, 7.511, 17.505], [2.084, 4.411, 9.137], [9.712, 10.22, 9.51], [2.967, 9.223, 9.89], [4.008, 9.13, 7.573], [3.711, 4.646, 9.174], [6.119, 5.39, 7.925], [0.86, 5.498, 8.994], [5.316, 0.335, 11.696], [8.198, 1.692, 14.177], [3.455, 10.267, 8.569], [8.692, 6.695, 15.163], [4.46, 1.23, 10.681], [6.698, 5.622, 6.374], [3.082, 10.198, 5.411], [0.65, 0.096, 10.173], [2.336, 0.606, 7.745], [5.533, 9.498, 12.605], [7.866, 4.524, 6.026], [5.969, 3.109, 13.06], [9.377, 0.523, 6.58], [7.292, 7.122, 6.018], [1.704, 3.716, 6.131], [3.676, 7.601, 5.278], [1.979, 0.696, 6.15], [2.872, 1.015, 11.038], [7.08, 9.13, 12.596], [3.804, 6.419, 7.457], [4.608, 0.813, 9.091], [5.363, 3.88, 11.762], [7.9, 5.983, 12.748], [8.884, 2.026, 6.127], [8.414, 7.812, 8.995], [9.402, 3.874, 8.037], [4.685, 5.792, 8.648], [0.396, 0.261, 6.002], [1.932, 4.092, 10.752], [2.632, 6.697, 11.056], [2.661, 4.949, 5.568], [9.754, 5.168, 8.942], [0.123, 4.007, 5.769], [1.774, 5.286, 13.191], [7.535, 2.964, 13.553], [4.134, 4.836, 12.126], [7.945, 7.732, 10.532], [7.172, 8.71, 6.45], [7.561, 5.857, 14.374], [7.762, 4.217, 14.6], [8.358, 9.813, 6.081], [4.127, 9.036, 5.956], [3.829, 6.07, 5.875], [2.122, 2.226, 5.574], [3.77, 7.751, 10.673], [8.021, 4.895, 11.554], [5.762, 9.239, 5.784], [9.792, 8.704, 8.953], [6.711, 7.911, 17.35], [8.743, 5.541, 20.6], [-0.208, 2.189, 17.722], [3.505, 9.633, 23.231], [0.003, 5.752, 24.711], [1.752, 1.796, 24.334], [5.61, 6.125, 16.852], [7.0, 4.389, 23.241], [5.508, 6.045, 20.66], [1.753, 7.049, 24.339], [8.743, 5.799, 22.759], [7.005, 8.197, 24.766], [8.741, 0.548, 22.748], [0.003, 8.194, 24.762], [2.19, 2.293, 19.655], [0.002, 4.386, 23.236], [7.81, 1.784, 19.666], [6.068, 6.301, 14.827], [9.28, 4.713, 18.854], [5.256, 8.518, 22.95], [5.06, 7.869, 20.078], [1.752, 5.798, 22.756], [0.076, 9.704, 21.078], [6.824, 8.72, 19.272], [7.0, 2.944, 24.764], [7.002, 9.635, 23.231], [8.749, 3.272, 22.947], [8.775, 0.436, 20.586], [8.752, 8.519, 22.947], [0.002, 9.634, 23.232], [6.997, 0.502, 24.705], [5.299, 5.333, 18.834], [5.39, 9.38, 16.433], [1.478, 10.018, 18.846], [8.748, 1.798, 24.333], [5.251, 3.272, 22.95], [0.199, 3.166, 19.297], [5.254, 5.801, 22.757], [1.624, 4.728, 18.912], [3.377, 9.941, 16.295], [0.131, 8.482, 19.238], [3.579, 4.999, 20.846], [3.504, 0.499, 24.704], [1.754, 3.269, 22.944], [0.003, 2.942, 24.756], [9.264, 5.817, 16.994], [5.25, 0.549, 22.746], [3.503, 8.193, 24.761], [-0.256, 6.952, 20.51], [1.753, 8.519, 22.947], [7.408, 6.923, 20.064], [5.254, 7.048, 24.344], [7.053, 9.84, 21.056], [3.657, 4.217, 18.595], [5.251, 1.795, 24.334], [6.97, 4.604, 21.148], [-0.126, 1.746, 20.698], [-0.005, 0.501, 24.704], [1.585, 5.852, 20.592], [4.217, 7.633, 17.056], [1.638, 0.6, 20.611], [6.893, 10.484, 16.072], [7.355, 5.171, 17.038], [0.048, 4.492, 21.138], [7.0, 5.752, 24.721], [8.752, 7.049, 24.343], [3.5, 2.941, 24.763], [3.503, 4.385, 23.238], [1.75, 0.546, 22.751], [8.793, 9.467, 19.083], [3.503, 5.751, 24.713], [3.34, 10.06, 20.954], [2.798, 10.063, 14.199], [1.762, 1.262, 14.399], [2.266, 1.684, 16.933], [2.052, 6.49, 15.68], [5.408, 9.99, 18.414], [3.486, 8.907, 18.908], [4.547, 2.616, 18.113], [5.33, 1.628, 20.413], [6.51, 4.715, 10.952], [7.502, 2.389, 17.111], [8.406, 3.448, 12.222], [0.107, 4.793, 16.101], [0.219, 3.257, 13.876], [3.822, 4.939, 16.748], [2.014, 7.446, 19.527], [4.976, 9.653, 14.096], [8.986, 9.535, 15.009]]}, "notes_on_the_results": {"known_limit": "Where our DFT code holds a lanthanide's 4f shell in the core, it uses pslibrary's PAW files with an added f projector. That projector was set by agreement with VASP, so a repeat in VASP isn't wholly independent. "}, "run_times": ["melt and quench of 2 cells with the learned potential PET-MAD, 64 runs (161 atoms): 2,037 to 5,938 s each on 4 vCPUs (AMD EPYC, Intel Xeon).", "r²SCAN relaxation in our DFT code, 127 runs (161 atoms): 320 to 2,757 s each on 16 vCPUs (AMD EPYC, Intel Xeon).", "HSE06 single point in our DFT code, 4 runs (161 atoms): 553 to 1,303 s each on 16 vCPUs (AMD EPYC, Intel Xeon)."]}